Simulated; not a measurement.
{"formula": "BaPd2S4", "space_group": "P2_1/m", "property": "point defect", "of": {"defect": "F on S's site", "site": ["S", "2e", 0.7964, 0.25, 0.5094]}, "method": {"name": "HSE06 supercell at one k-point, with the atoms held where r²SCAN left them after a search in PBEsol, and corrected for its size", "program": "VASP 6.6.1, with our DFT code for the band gap and the permittivities, and pydefect 0.10.1 for the correction", "known_error": "Twenty donors' levels were 0.13 eV from measured ones on average, but the eight deeper than 0.1 eV were 0.3 off and the worst 1.2."}, "notes": ["Charges from +1 to −1 were calculated, in a supercell of 56 atoms whose images lie 10.5 Å apart. There, at one mean-value k-point, away from Γ, VASP relaxed twelve defect structures with PBEsol, and then, with r²SCAN, the best at each charge that the defect held. A relaxation stops, often at its first step in the second functional, once it is predicted to gain under 4 meV more in the first or 8 meV in the second, and that gain is counted. One that runs out of steps may have up to 50 meV left. The size correction (after Kumagai and Oba) uses a static permittivity of 12.5 to 15.5 by axis. Of three sites it is on the one that is lowest at a charge of +1, by 0.43 and 1.02 eV in PBEsol. Its other charges were started only there, and on another site its levels may differ.", "Only the nearest neighbours are listed, so longer bonds may be left out."], "caution": "Some of these results are doubtful; see the notes after them.", "values": {"host_band_gap_eV": 1.78, "stable_charges": [1, 0, -1], "transition_levels": [{"charges": "+1/0", "above_valence_band_eV": 0.29, "below_conduction_band_eV": 1.49}, {"charges": "0/-1", "above_valence_band_eV": 0.84, "below_conduction_band_eV": 0.94}]}, "structure": {"cell": {"a": 6.753, "b": 6.82, "c": 7.269, "beta": 110.05}, "sites": [["Ba", "2e", 0.285, 0.25, 0.4945], ["Pd", "2a", 0, 0, 0], ["Pd", "2e", 0.517, 0.25, 0.0109], ["S", "2e", 0.0263, 0.25, 0.7876], ["S", "2e", 0.7964, 0.25, 0.5094], ["S", "4f", 0.3675, 0.0046, 0.1443]], "relaxed_in": "r²SCAN", "starting_structure": "a calculated one from the Materials Project"}, "ground_state": {"method": "r²SCAN", "program": "our DFT code", "energy_above_hull_meV_per_atom": 0, "magnetic_order": "none"}, "notes_on_the_results": {"notes": ["VASP then ran HSE06 on four of the defect's structures and on the perfect cell, with the atoms held. Those are the states that were stable in r²SCAN or might become so, and the hybrid hasn't tested any other charge. The valence-band top is the perfect cell's highest level, moved by r²SCAN's step from its k-point to the true top, and the gap of 1.8 eV is HSE06's by our DFT code.", "As the Fermi level rises through the gap, the defect's charge goes from +1 to 0, then −1. (+1/0) lies 0.29 eV above the valence-band top and 1.49 eV below the conduction-band bottom. (0/−1) lies 0.84 eV above the valence-band top and 0.94 eV below the conduction-band bottom.", "Counting from the valence-band top, the study from r²SCAN's energies, in the same gap, has (+1/0) at 0.16 eV; (0/−1) at 0.93 eV.", "At a charge of +1, it has 1 S at 1.80 Å, where S had 1 S at 2.09 Å, and lies 0.5 Å off the site. At a charge of 0, with one unpaired electron and 77% of the atoms' spin on one S and one Pd, it has 2 Ba at 2.51 to 2.53 Å and 1 S at 2.99 Å, where S had 1 S at 2.09 Å, and lies 1.4 Å off the site. At a charge of −1, it has 2 Ba at 2.49 to 2.53 Å and 2 S at 2.92 Å, where S had 1 S at 2.09 Å, and lies 1.6 Å off the site.", "At a charge of +1, HSE06 leaves a force of 0.8 eV/Å, net of any in the perfect cell, on an atom, so that state might gain up to some tenths of an eV by relaxing.", "The remaining notes are on the crystal's structure and ground state.", "At its size, the gap in r²SCAN is typically 20 to 40% too narrow, by our tests, and can be under half the real one."]}, "run_times": {"this_property": ["Our DFT code, r²SCAN single point (14 atoms, 36 k-points): 8 s on 4 vCPUs (AMD EPYC).", "Our DFT code, HSE06 single point with band energies (14 atoms, 48 k-points, bands at 3 k-points): 3.5 min on 16 vCPUs (AMD EPYC).", "Our DFT code, r²SCAN single point with band energies (14 atoms, 72 k-points, bands at 4 k-points): 13 s on 4 vCPUs (AMD EPYC).", "Our DFT code, r²SCAN DFPT Γ-point phonons, permittivity and Born charges with their ground state (14 atoms, 72 k-points, further k-points of its own for the field's response): 58 s on 16 vCPUs (AMD EPYC).", "pydefect, finite-size charge corrections, 22 runs: 2 to 3 s each on 4 vCPUs (AMD EPYC), summing to 50 s.", "Its runs, timed or not, include those on the perfect crystal, and the semilocal search for the defect's structures."]}}